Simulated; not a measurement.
{"formula": "Ag2CrO2", "space_group": "P-3m1", "property": "magnetic moments under pressure", "method": {"name": "r²SCAN+U (U = 1 eV on Cr), from cells of slightly less and more volume with the shape and atoms relaxed, at 0 K", "program": "dft", "known_error": "In our tests of r²SCAN on three strongly magnetic metals, the net moment's fall with pressure was within 12% of the measured one in two of them, but three times too small in YFe₂, and in 29 crystals whose d ln m/d ln V was 1 or more, another meta-GGA found no magnetic order in half, and typically differed by a factor of two in the rest."}, "notes": ["The remaining notes are on the crystal's structure and ground state.", "r²SCAN+U can choose the wrong magnetic order, or give one to a crystal that really has none."], "caution": "The crystal's structure or ground state is in some doubt; see the notes after the results.", "values": {"log_moment_slope_with_log_volume": 0.28, "hydrostatic_bulk_modulus_GPa": 138}, "structure": {"cell": {"a": 2.952, "c": 8.665}, "sites": [["Ag", "2d", "1/3", "2/3", 0.3692], ["Cr", "1a", 0, 0, 0], ["O", "2d", "1/3", "2/3", 0.1154]], "relaxed_in": "r²SCAN+U (U = 1 eV on Cr)", "starting_structure": "a calculated one from the Materials Cloud three-dimensional crystals database, as copied in the data set Massive Atomic Diversity"}, "ground_state": {"method": "r²SCAN+U", "program": "dft", "energy_above_hull_meV_per_atom": 21, "magnetic_order": "ferromagnetic"}, "notes_on_the_results": {"notes": ["With 2% less and more volume (steps of 0.02 in ln V), and the shape and atoms relaxed, in the same magnetic order, the pressure changes by +2.90 and −2.64 GPa, which is a bulk modulus of 138 GPa. Each 1% of volume changes a by 0.38% and c by 0.24%.", "The integral of the spin density's size, which is 0.60 μB per atom, changes by −0.54% when squeezed and by +0.58% when stretched, so d ln m/d ln V is 0.28. The net moment changes by −0.001 and +0.002 μB per formula unit.", "The remaining notes are on the crystal's structure and ground state.", "The crystal comes out as a metal with its U, which suits insulators: a U favours moments, and an order of charges or orbitals that would open a gap can be missed."]}, "run_times": {"this_property": ["r²SCAN+U relaxation in a fixed cell, 5 runs (5 atoms, 1,734 k-points, spin-polarised): from 10 s (1 step) to 17 s (4 steps) on 16 vCPUs (AMD EPYC), summing to 75 s."]}}